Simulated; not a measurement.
{"material": "amorphous Sb₅₀As₁₇Se₂₄S₉", "nominal_atomic_percent": {"As": 17.0, "S": 9.0, "Sb": 50.0, "Se": 24.0}, "how_its_cells_were_made": "A learned potential (a NEP) cooled 6 melts of about 100 atoms (starting temperature 1200 K) at 0.7 K/ps, under 0.3 GPa, and another, PET-MAD, annealed them. VASP, in r²SCAN+rVV10 without spin, then relaxed each glass's atoms and volume at 0 K. The melts were cooled under a load, which was chosen to bring six trial glasses near their measured densities. So fast a quench leaves more disorder than a real glass has, and the composition may really crystallise or unmix.", "cell": "Number 3 of 6. One cell's values scatter about the glass's.", "atoms_in_the_cell": {"As": 17, "S": 9, "Sb": 49, "Se": 24}, "structure": {"method": "A learned potential's quench, last relaxed in r²SCAN+rVV10 by our DFT code.", "cubic_cell_side_angstrom": 14.305, "positions_angstrom": {"As": [[8.1, 8.85, 13.99], [9.01, 6.17, 10.91], [13.59, 9.76, 10.43], [8.09, 12.55, 2.9], [12.83, 7.18, 3.52], [7.07, 11.88, 8.37], [4.85, 4.38, 5.8], [13.01, 1.46, 3.93], [6.76, 13.58, 4.73], [4.99, 0.28, 11.79], [2.01, 6.42, 0.34], [2.97, 8.17, 11.2], [4.53, 0.12, 9.44], [9.23, 0.45, 2.6], [11.35, 6.5, 10.4], [6.63, 5.2, 1.98], [11.96, 3.69, 4.24]], "S": [[12.6, 13.7, 1.31], [4.23, 2.31, 0.28], [11.76, 6.82, 6.75], [2.06, 2.27, 4.2], [0.41, 4.88, 5.63], [13.56, 3.05, 10.93], [14.05, 10.02, 6.73], [9.96, 0.83, 6.17], [1.95, 11.88, 12.0]], "Sb": [[11.66, 0.84, 7.9], [14.14, 4.85, 3.2], [4.52, 11.72, 9.26], [6.9, 0.25, 8.14], [14.23, 9.18, 2.46], [2.18, 3.67, 0.25], [13.92, 12.41, 9.88], [5.9, 2.24, 2.71], [6.58, 11.2, 5.9], [4.92, 7.1, 2.71], [13.37, 2.56, 13.36], [11.22, 8.81, 8.94], [1.5, 13.26, 6.53], [13.18, 10.89, 4.68], [4.53, 14.03, 3.4], [11.5, 7.75, 13.31], [3.45, 0.93, 5.76], [1.46, 1.94, 10.52], [0.96, 6.66, 12.17], [11.11, 13.94, 4.31], [2.68, 5.29, 7.67], [10.32, 10.32, 13.9], [4.3, 7.61, 14.2], [10.2, 9.08, 5.53], [14.17, 12.53, 13.81], [8.14, 5.58, 14.05], [5.97, 6.77, 5.88], [8.8, 3.01, 10.74], [8.39, 5.09, 3.99], [7.97, 2.68, 13.51], [2.82, 4.16, 11.69], [8.93, 8.43, 2.97], [14.13, 7.29, 6.08], [4.36, 6.32, 9.81], [14.03, 9.14, 13.08], [7.87, 8.69, 11.26], [5.31, 2.86, 12.28], [10.42, 13.89, 0.32], [10.28, 3.88, 2.17], [11.74, 4.87, 8.27], [10.96, 6.69, 1.72], [7.44, 13.62, 12.32], [7.61, 5.97, 8.45], [5.93, 10.41, 0.13], [3.27, 10.85, 3.41], [1.59, 9.16, 9.15], [3.65, 3.94, 3.38], [7.04, 2.9, 5.35], [3.35, 12.79, 13.74]], "Se": [[1.51, 0.14, 0.17], [13.68, 1.37, 6.25], [2.06, 8.51, 3.81], [12.61, 13.41, 11.88], [9.34, 4.26, 7.47], [8.68, 8.36, 7.67], [10.67, 10.3, 2.25], [2.43, 10.7, 0.97], [5.94, 6.12, 12.73], [0.54, 6.79, 8.64], [10.74, 1.89, 13.32], [6.63, 12.85, 0.93], [8.69, 0.29, 10.07], [5.83, 9.66, 2.8], [4.37, 7.99, 7.51], [9.94, 10.21, 10.83], [6.2, 11.43, 11.74], [11.89, 12.57, 8.18], [13.21, 4.94, 14.21], [9.25, 11.47, 5.71], [3.63, 11.69, 6.69], [1.72, 2.87, 8.13], [0.87, 12.6, 4.08], [6.47, 3.39, 9.72]]}}, "density": {"method": "The volume that VASP's r²SCAN+rVV10 gave after the learned potential's quench.", "known_error": "It was about 4% under the measured density in 32 chalcogenide glasses and films.", "g_per_cm3": 5.35}, "thermal_conductivity": {"method": "Calculated by the harmonic theory of Allen and Feldman, in r²SCAN+rVV10 without spin, by our plane-wave PAW DFT code. That relaxed the cell's atoms again at its volume, to 0.003 eV/Å, and found its force constants by perturbation theory, at 300 eV and Γ. They were interpolated to 4×4×4 wavevectors. The long-ranged forces of the Born charges are left out in this cell, and the levels there are smeared by 0.05 eV. A mode's diffusivity sums its couplings to the others by the heat flux, and we gave that sum's delta function a Gaussian's standard deviation of 0.36 meV, which is four spacings of the lower half of the modes. The modes have Bose–Einstein statistics, and the structure is frozen at every temperature. Anharmonicity, the long free paths of sound waves, any electrons' heat and a film's interfaces are left out.", "known_error": "It usually reads low, and it failed its check on changes. For about 35 chalcogenide glasses and films at room temperature, it gave a median of about 0.75 of the measured value, and 0.6 to 1.15 for eight in ten. Most bulk selenides read about 0.7, as did Ge₂Sb₂Te₅, the best-measured film, while one laboratory's films and two Te-rich glasses mostly read high. It followed the changes among bulk Ge–Ga–Se glasses, but among like tellurides it did worse than assuming none. Other temperatures are unchecked, and many such glasses soften or crystallise below 600 K.", "at_300_k_w_per_m_k": 0.176, "along_x_y_and_z_at_300_k_w_per_m_k": [0.177, 0.151, 0.198], "by_temperature_w_per_m_k": {"100 K": 0.162, "150 K": 0.17, "200 K": 0.173, "250 K": 0.175, "300 K": 0.176, "400 K": 0.177, "500 K": 0.177, "600 K": 0.177}, "notes_on_the_results": {"cautions": ["Its response to a field was very uneven, or off by over 10% by the program's estimate, so it was run again without the field."]}}, "run_times": ["r²SCAN+rVV10 relaxation, perturbation theory with a field and Allen–Feldman sums in our DFT code (99 atoms): 873 s on 16 vCPUs (AMD EPYC).", "r²SCAN+rVV10 relaxation, perturbation theory and Allen–Feldman sums in our DFT code (99 atoms): 805 s on 16 vCPUs (AMD EPYC)."]}